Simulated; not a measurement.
{"material": "PdSn₄ with Bi on 8 of 16 Sn sites", "family": "alloyed compounds of solder joints and wire bonds", "design": {"compound": "PdSn4", "pad_additive": "none", "pad_percent": 20, "solder_additive": "Bi", "solder_percent": 50}, "formula": "PdSn2Bi2", "started_from": "a measured structure of the plain compound (Solid State Sciences 6, 147, 2004; Crystallography Open Database 1536196)", "space_group_of_that_start": "Ccce", "method": "r²SCAN, at 0 K, with the cell and atoms relaxed and without spin–orbit coupling", "check_against_measurements": {"summary": "For plain compounds the change of volume passed its check against diffraction, where differences between two missed by 1.6 percentage points (root mean square, 106 crystals), or 2.1 for those of Fe and Co (19). So did an additive's effect on it in alloys without Fe or Co, missing by 0.8 in 10 series. The heat was compared with calorimetry on 52 crystals, and on 11 additions, whose effects it missed by 3.7 kJ for each mole of atoms, against a bar of 2.5, and the energy above rivals is unchecked.", "properties": {"change of volume": {"bar": "missed, with an error in an additive's effect of 1.01 percentage points in alloys with Fe or Co, the only ones that missed, against a bar of 1 and 1.7 for predicting no change", "least_change_taken_as_resolved": "2.2 percentage points"}, "heat of reaction": {"bar": "missed, with an error in a change of 11 kJ for each mole of atoms, against a bar of 8 and 27 for predicting no change", "least_change_taken_as_resolved": "11.1 kJ/mol of atoms"}}}, "warnings": "The compound is in the lowest of the ordered structures that were tried, which isn't always the one that is known, and it may form only when hot or under pressure. Most measured compounds of Cu, Ni, Fe and Co give out more heat than is calculated, so a positive heat needn't mean that one doesn't form. The rivals are the elements and a list of binary compounds, calculated in the same way, with no solid solutions or ternary compounds. Phonons aren't tested.", "volume_change_on_forming_from_the_solid_elements_percent": -8.8, "heat_of_formation_kJ_per_mole_of_atoms": -15.46, "energy_above_its_rivals_kJ_per_mole_of_atoms": 8.82, "rivals_lowest_mixture_by_shares_of_the_atoms": {"Bi": 0.4, "PdSn2": 0.6}, "largest_move_of_an_atom_on_relaxing_angstrom": 0.14, "largest_strain_of_the_cells_shape_percent": 6.1, "passes_the_test_of_stability": false, "test_of_stability": "On relaxing, no atom moves by over 0.6 Å and the cell's shape strains by at most 12%. The crystal also lies at most 5 kJ for each mole of atoms above its rivals, or, if the compound without additives already lies above its own rivals, at most 5 kJ more than that.", "volume_cubic_angstrom_per_atom": 26.222, "density_g_per_cm3": 9.649, "structure_before_relaxing": {"cell_angstrom": [[5.9553, -3.352, 0.0], [5.9553, 3.352, 0.0], [0.0, 0.0, 6.6489]], "symbols": ["Pd", "Pd", "Bi", "Bi", "Sn", "Sn", "Bi", "Bi", "Sn", "Sn"], "fractional_positions": [[0.25, 0.75, 0.75], [0.75, 0.25, 0.25], [0.2921, 0.4545, 0.0801], [0.7079, 0.5455, 0.9199], [0.2079, 0.0455, 0.0801], [0.7921, 0.9545, 0.9199], [0.5455, 0.7079, 0.4199], [0.4545, 0.2921, 0.5801], [0.9545, 0.7921, 0.4199], [0.0455, 0.2079, 0.5801]]}, "structure_after_relaxing": {"cell_angstrom": [[6.057, -3.2854, -0.2957], [6.057, 3.2854, -0.2957], [-0.3386, 0.0, 6.6049]], "symbols": ["Pd", "Pd", "Bi", "Bi", "Sn", "Sn", "Bi", "Bi", "Sn", "Sn"], "fractional_positions": [[0.23362, 0.76638, 0.75], [0.76638, 0.23362, 0.25], [0.29646, 0.43216, 0.07377], [0.70354, 0.56784, 0.92623], [0.19813, 0.04287, 0.09623], [0.80187, 0.95713, 0.90377], [0.56784, 0.70354, 0.42623], [0.43216, 0.29646, 0.57377], [0.95713, 0.80187, 0.40377], [0.04287, 0.19813, 0.59623]]}, "additives_sites": "One ordered arrangement, the lowest that the learned potential PET-MAD found on relaxing candidates. It also gave the starting volume.", "unused_percentage": "Where the design's additive is \"none\", nothing is added, and the percentage beside it has no effect.", "run_times": ["search of arrangements with the learned potential PET-MAD (20 atoms): 109 s on 16 vCPUs (AMD EPYC).", "r²SCAN relaxation of the cell, 2 runs (10 atoms): 128 to 427 s each on 16 vCPUs (AMD EPYC, Intel Xeon).", "r²SCAN bands in the DFT code (10 atoms): 20 s on 16 vCPUs (AMD EPYC)."]}